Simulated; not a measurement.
{"formula": "Y3Zn3Ga8", "space_group": "Immm", "property": "orbital make-up of the electronic states", "method": {"name": "r²SCAN, with Löwdin's projections of the states", "program": "our DFT code", "known_error": "In our tests on 61 crystals, our DFT code and VASP agreed within 0.05 eV on a centre and 1 point on a share nine times in ten, but another choice of orbitals often changes a share by 10 to 60% of itself, and typically moves a centre by 0.1 eV, or by 0.3 for an early metal's d and 0.7 for a metal's p."}, "notes": ["Our DFT code projects the states on free atoms' orbitals, made orthogonal by Löwdin's method, and our own script averages over energy, so counts and shares are approximate.", "A shell's centre is the mean energy of the middle 80% of its filled states, over all its element's atoms, and its marks are the means around their 10% and 90% points. Its count includes its share of the bonds, so a formally empty shell has one too.", "In our tests against measurement (in arXiv:1505.05245 and arXiv:2007.11150), r²SCAN put the d states of Zn and Cd 1.6 to 3.2 eV too high.", "Energies are from the Fermi level, and states are counted down to −17 eV. A shell may have gaps between its marks, so its centre is a mean and needn't be a level. Weight in a distant band can pull a mark far out, and the centre too.", "Densities of states are of both spins, and are converged to about 5%, except beside narrow peaks and in dips. Those at the Fermi level are averaged over about 0.1 eV, so beside a steep edge they take in its tail.", "The rest of the states lies in shells that aren't named, such as most elements' outer s, or in no orbital, as between the atoms. Most metals' empty p shells aren't projected on, so their neighbours' counts and shares take in part of that weight.", "The d shell of Y is wide enough to take in part of the neighbours' states, so its weight in the filled states and at the Fermi level can be too high."], "values": {"filled_shells": {"Y 4d": {"electrons_per_atom": 2.4, "centre_eV": -2.56, "lower_mark_eV": -7.4, "upper_mark_eV": -0.4}, "Zn 3d": {"electrons_per_atom": 9.9, "centre_eV": -7.85, "lower_mark_eV": -8.2, "upper_mark_eV": -7.4}, "Ga 4s": {"electrons_per_atom": 1.1, "centre_eV": -7.15, "lower_mark_eV": -10.3, "upper_mark_eV": -2.5}, "Ga 4p": {"electrons_per_atom": 2.4, "centre_eV": -3.83, "lower_mark_eV": -8.5, "upper_mark_eV": -1.1}}, "states_at_the_fermi_level_per_eV_per_atom": 0.31, "mean_states_per_eV_per_atom_in_ranges_from_the_fermi_level": {"−1.5 to 0 eV": 0.31, "−0.3 to 0 eV": 0.31, "0 to 0.3 eV": 0.29, "0 to 1.5 eV": 0.37}, "shares_at_the_fermi_level_percent": {"Y 4d": 43, "Ga 4p": 33, "Ga 4s": 10, "Zn 3d": 1, "the rest": 13}, "states_at_the_fermi_level_per_eV_per_atom_of_its_element": {"Y 4d": 0.62, "Zn 3d": 0.014, "Ga 4s": 0.054, "Ga 4p": 0.18}}, "structure": {"cell": {"a": 4.182, "b": 9.751, "c": 12.514}, "sites": [["Y", "2a", 0, 0, 0], ["Y", "4i", 0, 0, 0.3132], ["Zn", "2d", 0.5, 0, 0.5], ["Zn", "4h", 0, 0.2062, 0.5], ["Ga", "8l", 0, 0.2808, 0.1383], ["Ga", "8l", 0, 0.371, 0.3409]], "relaxed_in": "r²SCAN", "starting_structure": "a calculated one from the Alexandria database"}, "ground_state": {"method": "r²SCAN", "program": "our DFT code", "energy_above_hull_meV_per_atom": 42, "magnetic_order": "none"}, "notes_on_the_results": {"notes": ["Within 1.5 eV of the Fermi level the density of states, per eV and atom and averaged over about 0.1 eV, is highest (0.51) at +1.35 eV. Within 1.5 eV of the Fermi level it is lowest (0.25) at +0.45 eV."]}, "run_times": {"this_property": ["Our DFT code, r²SCAN single point with density of states (14 atoms, 9×9×9 k-mesh, 17×17×17 k-mesh for the density of states): 88 s on 16 vCPUs (AMD EPYC)."]}}